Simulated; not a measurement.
{"formula": "KCeNiS3", "space_group": "Cmcm", "property": "electric field gradients and quadrupole couplings", "method": {"name": "r²SCAN", "program": "our DFT code", "known_error": "In our tests on 74 crystals, none a known magnet or with a U, 83 quadrupole couplings lay typically 10% from the measured ones, but small ones can be far off, and in four salts with nearly degenerate d orbitals Fe's Mössbauer splittings were mostly 1.6 to 3 times too large."}, "notes": ["The gradients are for atoms at rest. Vzz is the tensor's principal value of largest size. A coupling is the size of eQVzz/h, for the isotope's tabulated quadrupole moment Q (Stone, IAEA, INDC(NDS)-0833, 2021). A site's number counts its element's sites in the structure's order.", "Spin–orbit coupling is left out, which can move the gradients at and beside Ce. In our tests it moved some heavy elements' by next to nothing, and Bi's in Bi₂Se₃ by over half.", "The gradient at Ni is less sure than the known error says. In our repeats of gradients over 0.3 × 10²¹ V/m² that passed our other checks, our DFT code's and VASP's sizes differed by over a quarter at 17 of 48 sites of Ni and 12 of 44 of Ir, against 4% of all others.", "The gradients are those of the magnetic state, whose order, uneven filling of the orbitals or slight distortion can give a site a gradient or an asymmetry that the structure's symmetry forbids. Where it makes a site's atoms differ, the largest is given. An NQR line leaves out the hyperfine field of that order, which would split it.", "The remaining notes are on the crystal's structure and ground state.", "r²SCAN leaves the 4f electron of trivalent Ce at the Fermi level, which can make an insulator a metal. A partly filled 4f shell has several states in r²SCAN, and a calculation can end in one that is up to 0.1 eV per atom above the lowest.", "r²SCAN's large moments can open a gap in a chalcogenide or pnictide of Fe, Co or Ni that is really a metal, as FeSe is, though a real gap may also be over twice as wide.", "r²SCAN can choose the wrong magnetic order, or give one to a crystal that really has none."], "caution": "Some of these results are doubtful; see the notes after them.", "values": {"sites": {"K": {"Vzz_1e21_V_per_m2": -0.44, "asymmetry": 0.12, "Vzz_axis": "along b", "isotope": "39K", "quadrupole_coupling_size_MHz": 0.635, "highest_NQR_line_MHz": 0.318}, "Ce": {"Vzz_1e21_V_per_m2": null}, "Ni": {"Vzz_1e21_V_per_m2": -14.4, "asymmetry": 0.39, "isotope": "61Ni", "quadrupole_coupling_size_MHz": 56.2, "highest_NQR_line_MHz": 28.8}, "S1": {"Vzz_1e21_V_per_m2": -4.97, "asymmetry": 0.87, "isotope": "33S", "quadrupole_coupling_size_MHz": 8.35, "highest_NQR_line_MHz": 4.67}, "S2": {"Vzz_1e21_V_per_m2": 5.21, "asymmetry": 0.26, "isotope": "33S", "quadrupole_coupling_size_MHz": 8.75, "highest_NQR_line_MHz": 4.42}}}, "structure": {"cell": {"a": 4.035, "b": 13.584, "c": 10.593}, "sites": [["K", "4c", 0, 0.2589, 0.25], ["Ce", "4a", 0, 0, 0], ["Ni", "4c", 0, 0.5348, 0.25], ["S", "4c", 0, 0.9471, 0.25], ["S", "8f", 0, 0.3749, 0.5706]], "relaxed_in": "r²SCAN", "starting_structure": "a calculated one from the Alexandria database"}, "ground_state": {"method": "r²SCAN", "program": "our DFT code", "energy_above_hull_meV_per_atom": 40, "magnetic_order": "ferromagnetic", "kind_of_order_is_decided_in_this_method": false}, "notes_on_the_results": {"notes": ["In 10²¹ V/m², Vzz comes out as +9.57 (asymmetry 0.46) at Ce. That isn't given as a value, since the f shell may be partly filled, and this calculation can't be relied on for which of its orbitals are filled.", "Where the asymmetry is near 1, Vzz's sign and axis say little.", "The remaining notes are on the crystal's structure and ground state.", "The magnetic order is undecided, since the lowest states are too close to rank with confidence.", "Its Ce comes out tetravalent, with no moment, which is doubtful in a compound without N, O, F or Cl: in our tests Ce was trivalent in all 30 such compounds that had a gap and a measured structure, though most of their formulas ask for that. So the real crystal, if it exists, may have moments on Ce, and then a narrower gap or none, whatever the method's usual error."]}, "run_times": {"this_property": ["Our DFT code, r²SCAN single point with electric field gradients (12 atoms, 144 k-points, spin-polarised): 28 s on 16 vCPUs (AMD EPYC)."]}}